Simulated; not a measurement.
{"formula": "Ga8Ge", "space_group": "Fmmm", "property": "optical response and colour of a metal", "method": {"name": "r²SCAN", "program": "dft", "known_error": "In our tests on 21 metals, its reflectance near 633 nm missed the measured one by 4 percentage points in the median, but by 19 to 28 in copper, TiN and AuAl₂, and in an earlier test by 38 in VN."}, "notes": ["The spectrum is that of independent particles, without local fields or spin–orbit coupling. The free electrons' damping isn't calculated, but taken as 0.1 eV. The transitions between bands are smeared by 0.1 eV, and their lifetimes, which would smooth peaks and dips, are left out.", "A reflectance is a flat surface's at normal incidence, and the colour is that of its mirror reflection in daylight. They and ε are means over polarisations. The film is free-standing and has that mean ε, and the sunlight is AM1.5G. The sphere is far smaller than the wavelength, and a value for a range is a mean over photon energy.", "The lowest plasmon is taken as the first energy at which ε₁ rises through zero with an ε₂ under 2, or under 5 if that zero is sharp. The strongest peak of energy loss can lie far higher. Over 8 eV ε₁ often grazes zero, so the plasmon can be many eV wide, and another zero could have counted. Its energy hasn't been tested against measurement."], "structure": {"cell": {"a": 2.788, "b": 15.005, "c": 15.614}, "sites": [["Ga", "8h", 0, 0.3342, 0], ["Ga", "8i", 0, 0, 0.1691], ["Ga", "16m", 0, 0.1666, 0.3289], ["Ge", "4a", 0, 0, 0]], "relaxed_in": "r²SCAN", "starting_structure": "a calculated one from the Alexandria database"}, "values": {"unscreened_plasma_energy_of_free_electrons_eV": 9.53, "least_unscreened_plasma_energy_over_polarisations_eV": 9.03, "polarisation_of_plasmon_and_onset": "none, as they are those of the mean ε", "lowest_plasmon_eV": 14.56, "interband_onset_eV": null, "reflectance_percent": {"450 nm": 87, "550 nm": 87, "633 nm": 88, "650 nm": 88}, "permittivity_at_633_nm": {"ε1": -46, "ε2": 25}, "interband_ε2": {"0.5 eV": 212, "0.75 eV": 115, "1 eV": 66, "1.25 eV": 47, "1.5 eV": 33, "2 eV": 23, "3 eV": 8.5, "5 eV": 1.4}, "plasmonic_quality_−ε1/ε2_at_633_nm": 1.8, "colour_CIELAB": {"L*": 95, "a*": 0, "b*": 0, "C*": 1}, "sunlight_absorbed_by_an_opaque_piece_percent": 11, "daylight_through_a_10_nm_film_percent": 9, "width_of_hyperbolic_range_eV": 0.0, "absorption_of_a_small_sphere_in_water_um2_per_um3": {"400 to 700 nm": 3.6, "700 to 1350 nm": 0.85}, "mean_interband_ε2_from_800_to_2500_nm": 82}, "ground_state": {"method": "r²SCAN", "program": "dft", "energy_above_hull_meV_per_atom": 136, "magnetic_order": "none"}, "notes_on_the_results": {"notes": ["The free electrons' plasma energy is 9.53 eV (10.0 along a, 9.5 along b and 9.0 along c). With the transitions between bands, the lowest plasmon lies at 14.56 eV, where the mean ε₁ rises through zero and ε₂, with the free electrons' part, is 0.10.", "The mean ε₂ of the transitions between bands is already over 1 at 0.3 eV, the lowest energy that is looked at, so no onset is given. A clear window, in which it stays under 1 just above the plasmon, is looked for only where the plasmon lies under 5 eV.", "At 633 nm, depending on the polarisation, it reflects 90% along a, 85% along b and 88% along c, a contrast of 5 points.", "The absorption of a small sphere of it in water has no strong, clear peak between 0.5 and 5 eV, but rises to 31 μm² per μm³ by 5 eV. The sphere's plasmon needs ε₁ near −3.5 and a small ε₂.", "The remaining notes are on the crystal's structure and ground state.", "The crystal's relaxation began in space group C2/m with 9 atoms in the primitive cell, and ended within 0.03 Å of the higher symmetry of space group Fmmm."]}, "run_times": {"this_property": ["r²SCAN single point with independent-particle optics (9 atoms, 480 k-points, 49 empty bands): 27 min on 16 vCPUs (Intel Xeon)."]}}